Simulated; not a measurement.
{"material": "amorphous Al₀.₉Mg₀.₁O₁.₄₅ on GaN", "family": "amorphous insulators on GaN and silicon carbide", "design": {"channel": "GaN", "host": "Al", "guest": "Mg", "share": 0.1, "nitrogen": 0}, "what": "one cell of amorphous Al₀.₉Mg₀.₁O₁.₄₅", "formula": "Al46Mg5O74", "method": "Quenched from the melt with the learned potential PET-MAD, which also gave the vibrations, and relaxed with its cell in r²SCAN (our DFT code). The gap with vibrations is from one snapshot, so its difference from the gap at rest is noisy. A gap is at Γ. It passes over one filled level for every 20 anions, and up to as many empty ones that are spread over fewer than ten atoms. Our DFT code is version 0.2.0, and VASP is version 6.6.1, in our patched build r10. PET-MAD gives forces in two ways, as the gradient of its energy and by a quicker direct prediction, which needn't agree with it. This cell was quenched with the gradient, and the glasses in the method's own check against measurements with the direct forces. The optical permittivity is from r²SCAN in VASP.", "check_against_measurements": {"summary": "Barriers for holes were compared with 18 photoemission values from three groups, mostly of simple oxides on GaN. A change of insulator within one group's values was 0.63 eV off, against 1.03 eV for predicting no change, but among the metal oxides alone it was hardly better than predicting no change. Barriers for electrons failed the same check (1.6 eV off, no better than no change), and oxynitrides, the interface's own dipole and the other properties are unchecked.", "properties": {"barrier for holes": {"bar": "missed, with an error in a change of 0.63 eV, where 0.5 was allowed and predicting no change gives 1.03", "least_change_taken_as_resolved": "0.65 eV"}}, "failed": {"barrier for electrons": "an error in a change of 1.63 eV, against a bar of 0.50 and 1.60 for predicting no change"}}, "known_limit": "Against 12 measured cases on GaN and SiC, ten of this method's conduction edges were within about 0.8 eV, as often high as low. MgO's was about 3 eV too low, and that of an oxide of Al and Ti 1.5 eV too high. So a change in the barrier for electrons between insulators was no better than predicting none.", "caveats": ["By our own rule, a cell is partly crystallised if its cations' strongest Bragg peak is over half a perfect crystal's. Glassy ones have 0.15 to 0.4 of it, and some lie between.", "The hybrid's gaps of these glasses can miss those of real films by about 2 eV either way. Silica's is 9.9 eV against a measured 8.9 (Afanas'ev and Stesmans, 2000), and MgO's barriers on GaN are 2.3 eV for holes and 0.1 for electrons, against a measured 1.2 and 2.8 (Supardan and colleagues, 2019)."], "quench_ps": 14.1, "partly_crystallised": false, "density_g_cm3": 3.023, "optical_permittivity_zz": 2.739, "gap_ev": {"r2scan": 4.112, "hse06": 5.176, "dielectric_dependent_pbe0": 7.07, "dielectric_dependent_pbe0_with_vibrations": 6.975}, "cations": {"Al": {"anions_around": 4.37, "median_bond_angstrom": 1.791}, "Mg": {"anions_around": 5.0, "median_bond_angstrom": 2.098}}, "largest_force_left_ev_angstrom": 0.014, "structure_from_learned_potential": {"lattice_angstrom": [[11.174, 0.0, 0.0], [0.0, 11.174, 0.0], [0.0, 0.0, 11.174]], "sites_fractional": [["Mg", 0.0978, 0.5995, 0.6546], ["O", 0.121, 0.4567, 0.5174], ["O", 0.0941, 0.5739, 0.8396], ["O", 0.5769, 0.1211, 0.3382], ["O", 0.4766, 0.0406, 0.5519], ["O", 0.3461, 0.8111, 0.5487], ["O", 0.0727, 0.2346, 0.6151], ["Al", 0.9635, 0.9832, 0.8682], ["O", 0.2769, 0.9715, 0.9918], ["Mg", 0.7199, 0.6976, 0.0418], ["O", 0.0711, 0.0581, 0.7764], ["O", 0.5288, 0.8795, 0.3809], ["O", 0.1019, 0.6759, 0.4822], ["O", 0.046, 0.3238, 0.8729], ["Al", 0.0885, 0.7992, 0.2578], ["O", 0.2616, 0.2909, 0.9551], ["Al", 0.6866, 0.9329, 0.783], ["Al", 0.902, 0.8932, 0.6215], ["Mg", 0.3722, 0.9821, 0.8358], ["Al", 0.5574, 0.7104, 0.8479], ["O", 0.9095, 0.5639, 0.4369], ["Al", 0.5978, 0.9225, 0.0707], ["Al", 0.852, 0.4886, 0.5681], ["Al", 0.7271, 0.2004, 0.7327], ["Al", 0.6705, 0.5715, 0.2852], ["Mg", 0.889, 0.2495, 0.9445], ["Al", 0.8781, 0.7152, 0.4225], ["O", 0.0419, 0.8371, 0.652], ["O", 0.6646, 0.0692, 0.094], ["Al", 0.382, 0.4869, 0.2815], ["Al", 0.038, 0.2143, 0.7639], ["Al", 0.1934, 0.5853, 0.1234], ["O", 0.5347, 0.6781, 1.0], ["O", 0.8795, 0.2008, 0.7638], ["Al", 0.4679, 0.006, 0.3098], ["Al", 0.1976, 0.997, 0.3946], ["Al", 0.6154, 0.1466, 0.9609], ["O", 0.6362, 0.8736, 0.9244], ["O", 0.2143, 0.8446, 0.3461], ["O", 0.9536, 0.0796, 0.991], ["Al", 0.3387, 0.2619, 0.8213], ["O", 0.8833, 0.6746, 0.944], ["Al", 0.463, 0.5941, 0.4779], ["O", 0.9854, 0.4116, 0.2936], ["Al", 0.3325, 0.2447, 0.3244], ["O", 0.2476, 0.3746, 0.7283], ["Al", 0.6852, 0.7074, 0.6148], ["O", 0.7332, 0.7014, 0.3535], ["O", 0.322, 0.5962, 0.4017], ["O", 0.3316, 0.1303, 0.7343], ["Al", 0.8472, 0.3616, 0.355], ["Al", 0.7338, 0.0916, 0.2419], ["O", 0.4565, 0.8112, 0.7812], ["Al", 0.1406, 0.9518, 0.6802], ["Al", 0.2247, 0.2974, 0.1096], ["O", 0.3226, 0.1826, 0.1652], ["O", 0.7366, 0.4941, 0.8957], ["O", 0.6721, 0.823, 0.1613], ["O", 0.21, 0.0167, 0.5512], ["Al", 0.1871, 0.3343, 0.5796], ["O", 0.6978, 0.2769, 0.9469], ["O", 0.3335, 0.073, 0.3568], ["Al", 0.604, 0.1269, 0.5054], ["Al", 0.3342, 0.1144, 0.5765], ["O", 0.1081, 0.6345, 0.2514], ["O", 0.9261, 0.0094, 0.5165], ["O", 0.7006, 0.5395, 0.5773], ["O", 0.655, 0.0867, 0.818], ["Al", 0.6701, 0.8397, 0.3158], ["Al", 0.6, 0.4116, 0.5959], ["O", 0.5197, 0.5597, 0.7994], ["O", 0.7503, 0.9684, 0.353], ["O", 0.0797, 0.2277, 0.1357], ["O", 0.1269, 0.4493, 0.0694], ["O", 0.9522, 0.8242, 0.3348], ["Al", 0.4422, 0.5467, 0.0048], ["O", 0.4628, 0.3469, 0.7955], ["O", 0.2532, 0.3745, 0.2601], ["Al", 0.3695, 0.0676, 0.0722], ["O", 0.8652, 0.3629, 0.0785], ["Al", 0.162, 0.871, 0.0108], ["O", 0.8857, 0.0617, 0.2187], ["O", 0.2979, 0.2501, 0.4935], ["Al", 0.6108, 0.3037, 0.344], ["O", 0.8458, 0.9357, 0.7683], ["O", 0.5205, 0.5676, 0.3289], ["O", 0.0874, 0.9146, 0.1425], ["Al", 0.2459, 0.7269, 0.4523], ["O", 0.546, 0.7099, 0.5409], ["Al", 0.3774, 0.4958, 0.7442], ["O", 0.5521, 0.4309, 0.0154], ["O", 0.0715, 0.0496, 0.3248], ["Al", 0.0038, 0.3695, 0.1442], ["O", 0.4622, 0.1095, 0.9526], ["O", 0.2853, 0.6192, 0.6816], ["Al", 0.0371, 0.6925, 0.9212], ["O", 0.4631, 0.9671, 0.1557], ["O", 0.5848, 0.2853, 0.4995], ["O", 0.1583, 0.7114, 0.0343], ["O", 0.6355, 0.8825, 0.6407], ["O", 0.7227, 0.5551, 0.141], ["O", 0.6719, 0.3471, 0.7191], ["O", 0.4577, 0.4777, 0.5839], ["O", 0.4637, 0.3407, 0.3003], ["Al", 0.1671, 0.4342, 0.8903], ["Al", 0.7214, 0.4285, 0.041], ["O", 0.8626, 0.3416, 0.5105], ["Al", 0.5967, 0.4153, 0.8528], ["Al", 0.8229, 0.5972, 0.8187], ["O", 0.3491, 0.5585, 0.1415], ["Al", 0.9211, 0.9856, 0.3589], ["O", 0.7056, 0.7022, 0.7733], ["O", 0.7565, 0.2385, 0.2979], ["O", 0.8234, 0.7703, 0.5581], ["Al", 0.3285, 0.7653, 0.7039], ["O", 0.7069, 0.4356, 0.3482], ["O", 0.7297, 0.1286, 0.5926], ["Mg", 0.9055, 0.1787, 0.5669], ["Al", 0.0213, 0.0735, 0.1448], ["Al", 0.0659, 0.5375, 0.3938], ["O", 0.3176, 0.5151, 0.9065], ["O", 0.0441, 0.8532, 0.9079], ["Al", 0.5041, 0.8685, 0.5449], ["O", 0.9117, 0.5563, 0.6942], ["O", 0.2469, 0.8811, 0.7662]]}, "structure_after_r2scan": {"lattice_angstrom": [[11.396, -0.123, 0.071], [-0.123, 10.976, -0.17], [0.071, -0.17, 11.186]], "sites_fractional": [["Mg", 0.1011, 0.5989, 0.6559], ["O", 0.1168, 0.4537, 0.5179], ["O", 0.0942, 0.5693, 0.8405], ["O", 0.5809, 0.118, 0.3394], ["O", 0.4782, 0.041, 0.5506], ["O", 0.3529, 0.808, 0.5457], ["O", 0.0688, 0.2327, 0.6136], ["Al", 0.9668, 0.9757, 0.8681], ["O", 0.2808, 0.9644, 0.9913], ["Mg", 0.717, 0.6881, 0.0407], ["O", 0.069, 0.0585, 0.7772], ["O", 0.5316, 0.8772, 0.3796], ["O", 0.1126, 0.6756, 0.4877], ["O", 0.0499, 0.3199, 0.8771], ["Al", 0.0893, 0.7993, 0.2573], ["O", 0.2644, 0.2899, 0.955], ["Al", 0.69, 0.9334, 0.7836], ["Al", 0.9028, 0.8959, 0.6214], ["Mg", 0.3738, 0.9829, 0.8349], ["Al", 0.5549, 0.7223, 0.8514], ["O", 0.9118, 0.5691, 0.4399], ["Al", 0.5925, 0.9138, 0.0711], ["Al", 0.8502, 0.4939, 0.5686], ["Al", 0.7276, 0.2042, 0.7344], ["Al", 0.6664, 0.5675, 0.2843], ["Mg", 0.892, 0.2458, 0.947], ["Al", 0.8707, 0.7171, 0.4187], ["O", 0.0377, 0.8403, 0.652], ["O", 0.6666, 0.0617, 0.0967], ["Al", 0.3832, 0.4849, 0.2781], ["Al", 0.0347, 0.2144, 0.762], ["Al", 0.196, 0.586, 0.1273], ["O", 0.5297, 0.6853, 0.0025], ["O", 0.8778, 0.2078, 0.7636], ["Al", 0.4699, 0.0029, 0.312], ["Al", 0.199, 0.9989, 0.3938], ["Al", 0.62, 0.1415, 0.9671], ["O", 0.6313, 0.8742, 0.9211], ["O", 0.2158, 0.8439, 0.3429], ["O", 0.952, 0.0742, 0.9924], ["Al", 0.3341, 0.2663, 0.8167], ["O", 0.8816, 0.6759, 0.9448], ["Al", 0.4621, 0.5929, 0.4765], ["O", 0.9837, 0.4119, 0.2938], ["Al", 0.3321, 0.2426, 0.3228], ["O", 0.2441, 0.3736, 0.7278], ["Al", 0.6833, 0.7118, 0.6158], ["O", 0.7326, 0.7004, 0.3493], ["O", 0.3251, 0.593, 0.4004], ["O", 0.3342, 0.1293, 0.7329], ["Al", 0.8439, 0.3652, 0.3526], ["Al", 0.7392, 0.0873, 0.2403], ["O", 0.4533, 0.8153, 0.7814], ["Al", 0.1416, 0.953, 0.6787], ["Al", 0.2246, 0.2931, 0.1089], ["O", 0.3154, 0.1755, 0.1646], ["O", 0.728, 0.5025, 0.8975], ["O", 0.6704, 0.8192, 0.1594], ["O", 0.2127, 0.0153, 0.5502], ["Al", 0.1837, 0.3328, 0.5782], ["O", 0.705, 0.2731, 0.9629], ["O", 0.3379, 0.0715, 0.3578], ["Al", 0.6062, 0.1271, 0.5061], ["Al", 0.3377, 0.1145, 0.5743], ["O", 0.11, 0.6327, 0.2554], ["O", 0.9232, 0.0114, 0.5172], ["O", 0.7016, 0.541, 0.5826], ["O", 0.6603, 0.0887, 0.8204], ["Al", 0.6699, 0.8383, 0.3138], ["Al", 0.5981, 0.4135, 0.5993], ["O", 0.5169, 0.5687, 0.7974], ["O", 0.7542, 0.9671, 0.3516], ["O", 0.0793, 0.2273, 0.1351], ["O", 0.1316, 0.4477, 0.0711], ["O", 0.9543, 0.8218, 0.3345], ["Al", 0.438, 0.5499, 0.0057], ["O", 0.4564, 0.3538, 0.7881], ["O", 0.2574, 0.3727, 0.2588], ["Al", 0.3732, 0.0607, 0.0743], ["O", 0.8742, 0.3747, 0.0718], ["Al", 0.1622, 0.869, 0.0112], ["O", 0.8907, 0.0636, 0.2231], ["O", 0.2959, 0.2503, 0.4935], ["Al", 0.6096, 0.3, 0.3427], ["O", 0.8467, 0.9352, 0.7703], ["O", 0.5193, 0.5666, 0.3257], ["O", 0.0869, 0.9156, 0.1424], ["Al", 0.2505, 0.727, 0.4471], ["O", 0.5503, 0.7091, 0.5374], ["Al", 0.3761, 0.4995, 0.743], ["O", 0.5446, 0.4328, 0.008], ["O", 0.074, 0.0494, 0.3302], ["Al", 0.0064, 0.3717, 0.1429], ["O", 0.4697, 0.1011, 0.9586], ["O", 0.2855, 0.6177, 0.683], ["Al", 0.0344, 0.6865, 0.9249], ["O", 0.4624, 0.9615, 0.1577], ["O", 0.5859, 0.2861, 0.4992], ["O", 0.1539, 0.7087, 0.0392], ["O", 0.6351, 0.8851, 0.6418], ["O", 0.7169, 0.5483, 0.1405], ["O", 0.6648, 0.3485, 0.7244], ["O", 0.4592, 0.4789, 0.5828], ["O", 0.465, 0.3354, 0.2987], ["Al", 0.1682, 0.434, 0.8919], ["Al", 0.725, 0.4232, 0.036], ["O", 0.8604, 0.3447, 0.5073], ["Al", 0.5861, 0.4283, 0.8502], ["Al", 0.8171, 0.603, 0.8171], ["O", 0.3485, 0.5614, 0.1429], ["Al", 0.9243, 0.9864, 0.3598], ["O", 0.7039, 0.7087, 0.7744], ["O", 0.7546, 0.241, 0.2892], ["O", 0.82, 0.773, 0.5568], ["Al", 0.3296, 0.767, 0.7007], ["O", 0.7052, 0.4375, 0.353], ["O", 0.7291, 0.1319, 0.5924], ["Mg", 0.9029, 0.1843, 0.5657], ["Al", 0.0206, 0.0723, 0.1427], ["Al", 0.0657, 0.539, 0.3982], ["O", 0.3163, 0.5195, 0.9065], ["O", 0.0486, 0.8484, 0.9072], ["Al", 0.5074, 0.8683, 0.5441], ["O", 0.9096, 0.5602, 0.697], ["O", 0.2468, 0.8838, 0.7596]]}, "run_times": ["r²SCAN and HSE06 on the channel's crystal in our DFT code (4 atoms): 11 s on 16 vCPUs (Intel Xeon).", "melt and quench of the insulator on the channel with PET-MAD, 10 runs (307 atoms): 733 to 1,926 s each on 16 vCPUs (AMD EPYC, Intel Xeon).", "r²SCAN relaxation of the stack in our DFT code, 10 runs (397 atoms): 263 to 582 s each on 16 vCPUs (AMD EPYC, Intel Xeon).", "melt, quench and vibrations of the glass with PET-MAD, on its energy's gradient, 6 runs (125 atoms): 2,507 to 2,859 s each on 4 vCPUs (Intel Xeon).", "r²SCAN relaxation of the glass in our DFT code, 6 runs (125 atoms): 58 to 301 s each on 16 vCPUs (AMD EPYC, Intel Xeon).", "levels of the glass in our DFT code, once with HSE06 and twice with dielectric-dependent PBE0, 6 runs (125 atoms): 125 to 426 s each on 16 vCPUs (AMD EPYC, Intel Xeon)."]}